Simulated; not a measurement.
{"formula": "Sc2CoPt", "space_group": "P4/mmm", "property": "Bader charges", "method": {"name": "r²SCAN, with Bader's analysis of the density", "program": "our DFT code", "known_error": "In our tests on over 100 crystals, our DFT code's and VASP's mean charges of an element differed by 0.01 e in the median, and by about 0.3 e at most, in perchlorates, where our DFT code's match a calculation with all the electrons."}, "notes": ["A Bader charge is not an oxidation state: in a salt it's usually smaller, and in an alloy it also counts how the atoms share the space.", "Our own script averages the atoms' charges, and gives any maximum of the density on a bond between two like atoms of a non-metal or metalloid to those atoms.", "Electrons between the atoms, as in an electride, count as an atom's unless the density has a maximum there.", "The values leave out spin–orbit coupling.", "The remaining notes are on the crystal's structure and ground state.", "r²SCAN can give a metal moments that are too large, or that the real one lacks, and can choose the wrong order."], "values": {"mean_charges_e": {"Sc": 1.57, "Co": -1.08, "Pt": -2.06}, "mean_basin_volumes_Å3": {"Sc": 10.4, "Co": 19.8, "Pt": 26.6}}, "structure": {"cell": {"a": 4.524, "c": 3.285}, "sites": [["Sc", "2e", 0, 0.5, 0.5], ["Co", "1a", 0, 0, 0], ["Pt", "1c", 0.5, 0.5, 0]], "relaxed_in": "r²SCAN", "starting_structure": "a calculated one from the Alexandria database"}, "ground_state": {"method": "r²SCAN", "program": "our DFT code", "energy_above_hull_meV_per_atom": 0, "magnetic_order": "ferromagnetic"}, "run_times": {"this_property": ["Our DFT code, r²SCAN single point with Bader charges (4 atoms, 3,168 k-points, spin-polarised): 2.4 min on 4 vCPUs (Intel Xeon)."]}}